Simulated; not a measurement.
{"material": "amorphous SiO₂/largely crystalline HfO₂ with an oxide layer of 50% Po and 50% Ti", "family": "dipole layers between amorphous silica and largely crystalline hafnia", "design": {"dopant": "Po", "codopant": "Ti", "share": 50}, "added_cations_1e14_per_cm2": {"Po": 3.63, "Ti": 3.63}, "method": "Learned potentials made this structure. NEP89 quenched the two films, and PET-MAD relaxed them, and then, with every mass set to 25 u, melted the middle of the stack at 5000 K, held it at 3200 K for 4.5 ps, cooled it to 1400 K in 9 ps and then to 100 K, and relaxed it. r²SCAN at 500 eV (PAW, Γ point, dipole correction) then relaxed it for up to 12 steps, towards 0.12 eV/Å. Atoms tagged 0 stayed where the potentials put them, and those tagged 2 moved as one body. The undoped stacks' and crystalline oxides' values were calculated beforehand in the DFT code, with the same PAW files. A threshold shift is the vacuum step of a blank, which is the same stack with a layer of HfO₂, less this stack's.", "check_against_measurements": "This method missed its check: for six elements, differences between mean shifts were 0.32 V off, where 0.25 was allowed and predicting no change gives 0.44. That supports a large change's direction, and not its size. The other quantities are unchecked. No measured shift was compared for Po. Measured with Ti alone, in other stacks: about +0.25 V for 1 nm of its oxide (Maeng et al., Applied Physics Letters 96, 082905, 2010).", "limits": "There is no silicon channel, gate metal or fixed charge, and the layer was put at the interface by hand. The potentials have no explicit long-range electrostatics. PET-MAD's energies favour large dipoles more than r²SCAN's do, so it probably exaggerates differences between layers. The slab's free faces can set its gap. The melt's height is fixed by an assumed volume for each oxide, which the added thickness mostly repeats.", "note": "This is one small glass. Its step scatters from glass to glass by 0.6 to 1.2 V, depending on the layer, so only the mean of many is a prediction. A state's shares are as the DFT code divides it among the atoms, and another division would give other shares.", "zero_of_the_shifts": "The blank only adds HfO₂ to HfO₂, which should shift nothing, yet its vacuum step lies 0.26 ± 0.05 V from that of the stack with no layer, for an unknown cause. So the zero of these shifts is unsure by about that much, and those from the blank were mostly more negative than the measured ones.", "threshold_shift_of_all_cells_V": {"mean": -0.823, "standard_error": 0.069, "cells": 125, "mean_from_the_stack_with_no_layer": -0.55}, "r2SCAN": {"vacuum_step_hafnia_less_silica_eV": 0.62, "slab_gap_eV": 1.985, "highest_filled_state_shares": {"Si": 0.0, "O": 0.95, "Hf": 0.04, "Po": 0.0, "Ti": 0.0}, "lowest_empty_state_shares": {"Si": 0.03, "O": 0.47, "Hf": 0.0, "Po": 0.49, "Ti": 0.0}, "threshold_shift_V": -2.129, "largest_force_left_eV_per_angstrom": 0.283, "dopants": {"Po": {"effective_coordination_number": 4.16, "oxygen_bond_angstrom": 2.123, "share_of_its_oxygens_on_Si": 0.47, "share_of_its_oxygens_on_Hf": 0.68}, "Ti": {"effective_coordination_number": 4.51, "oxygen_bond_angstrom": 1.879, "share_of_its_oxygens_on_Si": 0.28, "share_of_its_oxygens_on_Hf": 0.72}}, "Si_O_Si_bridges": 38, "oxygens_on_one_Si": 21, "O_O_bonds": 0}, "structure_from_the_learned_potentials": {"cell_angstrom": [10.5, 10.5, 29.0], "elements": "Si O O O O O O Si O Si O O Si O Si Si O O O O O O O Si O Si Si Si O Si O O Si O Si O O O Si Si O O O O O O Si Si O O O O O O Si Si O O O O O Si Si O O O O Si O Si O Si O Hf Hf O Hf Hf Hf O O Hf Hf O O Hf Hf O Hf O O O O O O O Hf O Hf Hf O O O Hf O O O O O O Hf O O Hf O O O Hf O O O Hf O O O Hf O Hf O O O O O O O Hf Hf O Hf Hf O O O O O O O O O O O O Po Ti O O Ti O Po O O Ti O Ti O Po O Po", "tags": "000101010101000101100110101010011100000101101001111000110010110010111110122221212221221211212122211112212211221111111222222112211121212112212111111111111111111111111111", "positions_angstrom": [[4.192, 7.309, 6.155], [10.113, 2.678, 6.831], [5.676, 0.878, 5.033], [2.432, 5.644, 10.565], [7.445, 2.252, 6.538], [8.961, 6.534, 12.027], [2.158, 2.069, 6.309], [5.144, 9.272, 11.447], [2.629, 6.923, 5.927], [1.355, 3.87, 14.957], [1.363, 6.406, 8.255], [10.232, 1.838, 13.073], [7.486, 5.762, 8.489], [6.693, 7.176, 8.376], [5.198, 10.013, 5.852], [9.086, 0.188, 9.448], [8.448, 8.192, 6.288], [4.537, 5.08, 12.077], [10.378, 5.143, 10.301], [10.499, 6.681, 5.888], [5.989, 3.708, 5.165], [3.8, 3.457, 9.969], [7.777, 5.212, 10.006], [3.377, 1.341, 7.105], [1.2, 2.883, 16.229], [1.363, 6.176, 6.628], [7.919, 10.031, 12.235], [5.959, 2.256, 5.915], [3.965, 8.635, 12.375], [1.162, 3.162, 6.991], [6.44, 9.789, 6.873], [9.974, 6.962, 14.751], [1.07, 6.129, 9.841], [0.205, 10.474, 9.154], [8.837, 1.728, 7.136], [5.156, 6.067, 5.795], [8.263, 9.516, 8.691], [6.666, 4.734, 7.535], [5.213, 7.354, 8.993], [9.366, 3.134, 13.6], [4.788, 8.552, 5.249], [6.697, 8.999, 11.79], [4.847, 5.919, 9.638], [4.737, 2.256, 7.015], [8.878, 10.483, 11.002], [1.644, 3.34, 8.547], [6.424, 5.077, 5.941], [5.614, 1.061, 12.858], [7.35, 6.091, 16.557], [5.204, 1.911, 19.115], [8.32, 2.712, 14.739], [8.926, 6.031, 7.806], [8.643, 1.626, 8.743], [3.774, 10.405, 6.521], [6.174, 6.646, 15.524], [8.974, 5.177, 11.16], [4.245, 7.67, 7.752], [7.83, 5.786, 5.44], [4.91, 8.602, 9.98], [1.404, 4.589, 6.304], [0.998, 4.172, 20.265], [2.609, 9.179, 13.102], [8.938, 6.659, 6.295], [8.978, 0.225, 6.523], [1.878, 1.9, 10.858], [2.813, 1.052, 8.602], [0.686, 7.651, 10.357], [2.569, 2.463, 9.553], [10.43, 4.199, 14.217], [3.916, 4.978, 10.586], [6.552, 8.239, 15.315], [8.029, 9.513, 7.081], [4.128, 6.964, 19.381], [9.443, 1.561, 23.54], [4.195, 9.395, 22.439], [0.697, 7.956, 23.964], [5.944, 1.56, 23.541], [8.272, 1.733, 16.747], [9.443, 6.811, 23.539], [4.153, 9.855, 20.141], [2.445, 8.278, 22.147], [7.693, 9.398, 22.443], [2.445, 6.807, 23.536], [2.334, 4.598, 18.226], [0.691, 5.515, 23.906], [0.694, 4.144, 22.438], [0.937, 3.023, 18.458], [7.689, 5.517, 23.913], [5.87, 10.13, 15.882], [0.753, 9.523, 20.304], [7.695, 2.71, 23.966], [4.835, 7.002, 16.607], [5.945, 3.03, 22.151], [2.499, 0.098, 13.863], [7.696, 7.959, 23.967], [4.194, 7.956, 23.965], [7.693, 4.147, 22.441], [9.512, 9.122, 18.625], [8.175, 4.928, 18.25], [6.053, 0.222, 19.681], [7.706, 9.77, 20.412], [2.444, 3.028, 22.146], [4.192, 2.706, 23.965], [4.011, 8.392, 17.942], [7.689, 0.268, 23.915], [9.432, 0.308, 21.956], [7.231, 0.95, 12.627], [4.087, 4.481, 20.419], [0.697, 2.706, 23.964], [2.44, 0.303, 21.954], [2.266, 0.323, 19.893], [7.222, 3.468, 17.281], [3.895, 9.811, 16.425], [3.63, 5.245, 16.792], [5.255, 4.791, 18.097], [8.755, 3.911, 12.2], [5.882, 9.391, 18.074], [0.695, 9.394, 22.439], [9.443, 8.282, 22.151], [5.94, 0.307, 21.955], [0.691, 0.265, 23.908], [4.194, 4.145, 22.438], [2.441, 5.553, 21.954], [10.35, 1.031, 17.532], [0.6, 1.589, 19.973], [5.944, 6.808, 23.54], [5.938, 5.556, 21.953], [5.654, 5.694, 19.858], [8.76, 9.149, 13.27], [2.003, 5.321, 15.356], [4.195, 0.265, 23.911], [1.391, 6.866, 19.869], [5.945, 8.281, 22.152], [5.112, 5.358, 14.961], [9.432, 5.557, 21.954], [9.441, 0.296, 19.738], [0.689, 7.961, 18.476], [9.444, 3.032, 22.151], [2.444, 1.558, 23.538], [1.624, 1.566, 12.784], [4.194, 5.514, 23.91], [9.651, 3.654, 17.992], [7.416, 4.492, 20.055], [2.165, 9.5, 18.266], [5.03, 2.54, 13.016], [9.633, 6.668, 17.858], [2.485, 1.518, 18.209], [2.281, 7.132, 17.141], [4.911, 0.386, 11.483], [7.928, 10.389, 16.145], [5.285, 0.073, 14.051], [2.051, 7.97, 13.973], [8.012, 8.054, 17.563], [1.181, 7.308, 15.443], [7.081, 6.315, 13.989], [0.635, 8.825, 16.289], [8.639, 7.333, 13.643], [7.222, 6.875, 19.059], [5.999, 4.387, 13.358], [7.911, 1.166, 18.762], [6.116, 1.516, 16.504], [5.399, 2.898, 17.572], [1.616, 9.766, 11.818], [2.377, 5.363, 19.98], [4.042, 3.328, 16.448], [1.724, 9.322, 9.836], [2.214, 3.088, 13.794], [1.705, 0.377, 16.586]]}, "structure_after_r2SCAN": {"cell_angstrom": [10.5, 10.5, 29.0], "elements": "Si O O O O O O Si O Si O O Si O Si Si O O O O O O O Si O Si Si Si O Si O O Si O Si O O O Si Si O O O O O O Si Si O O O O O O Si Si O O O O O Si Si O O O O Si O Si O Si O Hf Hf O Hf Hf Hf O O Hf Hf O O Hf Hf O Hf O O O O O O O Hf O Hf Hf O O O Hf O O O O O O Hf O O Hf O O O Hf O O O Hf O O O Hf O Hf O O O O O O O Hf Hf O Hf Hf O O O O O O O O O O O O Po Ti O O Ti O Po O O Ti O Ti O Po O Po", "tags": "000101010101000101100110101010011100000101101001111000110010110010111110122221212221221211212122211112212211221111111222222112211121212112212111111111111111111111111111", "positions_angstrom": [[4.192, 7.309, 6.155], [10.113, 2.678, 6.831], [5.676, 0.878, 5.033], [2.386, 5.606, 10.558], [7.445, 2.252, 6.538], [8.709, 6.744, 11.999], [2.158, 2.069, 6.309], [5.001, 9.371, 11.401], [2.629, 6.923, 5.927], [1.146, 4.204, 14.824], [1.363, 6.406, 8.255], [10.127, 2.08, 13.004], [7.486, 5.762, 8.489], [6.693, 7.176, 8.376], [5.198, 10.013, 5.852], [9.051, 0.199, 9.468], [8.448, 8.192, 6.288], [4.566, 5.225, 12.039], [10.293, 5.312, 10.387], [10.499, 6.681, 5.888], [5.989, 3.708, 5.165], [3.804, 3.473, 9.971], [7.714, 5.258, 9.994], [3.377, 1.341, 7.105], [0.95, 3.135, 16.027], [1.363, 6.176, 6.628], [7.746, 10.199, 12.234], [5.959, 2.256, 5.915], [3.666, 8.878, 12.225], [1.162, 3.162, 6.991], [6.44, 9.789, 6.873], [9.551, 7.177, 14.694], [1.049, 6.182, 9.86], [0.163, 10.456, 9.197], [8.837, 1.728, 7.136], [5.156, 6.067, 5.795], [8.263, 9.516, 8.691], [6.666, 4.734, 7.535], [5.213, 7.354, 8.993], [9.202, 3.347, 13.515], [4.788, 8.552, 5.249], [6.535, 9.119, 11.845], [4.803, 5.912, 9.586], [4.737, 2.256, 7.015], [8.743, 10.556, 11.003], [1.644, 3.34, 8.547], [6.424, 5.077, 5.941], [5.401, 1.228, 12.62], [6.963, 6.406, 16.36], [4.781, 2.211, 18.761], [8.165, 2.882, 14.638], [8.926, 6.031, 7.806], [8.643, 1.626, 8.743], [3.774, 10.405, 6.521], [5.79, 7.011, 15.362], [8.842, 5.362, 11.192], [4.245, 7.67, 7.752], [7.83, 5.786, 5.44], [4.868, 8.573, 9.989], [1.404, 4.589, 6.304], [0.591, 4.532, 20.041], [2.375, 9.434, 13.094], [8.938, 6.659, 6.295], [8.978, 0.225, 6.523], [1.843, 1.905, 10.812], [2.813, 1.052, 8.602], [0.759, 7.726, 10.342], [2.588, 2.477, 9.544], [10.212, 4.478, 14.087], [3.899, 5.003, 10.583], [6.336, 8.516, 14.972], [8.029, 9.513, 7.081], [3.669, 7.159, 19.023], [9.018, 1.905, 23.337], [3.77, 9.738, 22.236], [0.271, 8.299, 23.76], [5.518, 1.903, 23.338], [7.943, 2.034, 16.576], [9.018, 7.154, 23.336], [3.746, 10.15, 19.83], [2.019, 8.622, 21.944], [7.267, 9.741, 22.239], [2.019, 7.151, 23.333], [1.965, 4.926, 18.032], [0.265, 5.859, 23.703], [0.269, 4.488, 22.234], [0.545, 3.407, 18.272], [7.264, 5.861, 23.709], [5.516, 10.443, 15.7], [0.311, 9.884, 20.095], [7.27, 3.053, 23.763], [4.554, 7.518, 16.48], [5.519, 3.374, 21.948], [2.311, 0.376, 13.83], [7.27, 8.303, 23.764], [3.768, 8.3, 23.762], [7.267, 4.491, 22.237], [9.058, 9.483, 18.431], [7.774, 5.27, 18.005], [5.668, 0.608, 19.496], [7.286, 10.095, 20.201], [2.019, 3.371, 21.942], [3.766, 3.05, 23.762], [3.643, 8.869, 17.872], [7.264, 0.612, 23.712], [9.007, 0.652, 21.752], [7.038, 1.134, 12.513], [3.68, 4.816, 20.208], [0.271, 3.05, 23.761], [2.014, 0.647, 21.751], [1.82, 0.686, 19.704], [6.866, 3.771, 16.998], [3.556, 10.188, 16.292], [3.319, 5.742, 16.731], [4.949, 5.097, 17.878], [8.54, 4.083, 12.169], [5.56, 9.76, 17.898], [0.269, 9.738, 22.235], [9.017, 8.626, 21.948], [5.514, 0.651, 21.752], [0.265, 0.609, 23.704], [3.768, 4.489, 22.235], [2.015, 5.897, 21.75], [9.951, 1.382, 17.268], [0.17, 1.939, 19.749], [5.519, 7.151, 23.336], [5.513, 5.9, 21.75], [5.275, 5.99, 19.669], [8.576, 9.376, 13.317], [1.681, 5.662, 15.282], [3.769, 0.608, 23.707], [0.994, 7.238, 19.682], [5.52, 8.624, 21.948], [4.592, 5.868, 14.851], [9.006, 5.901, 21.751], [9.004, 0.632, 19.594], [0.255, 8.331, 18.323], [9.018, 3.376, 21.948], [2.019, 1.902, 23.335], [1.528, 1.872, 12.757], [3.768, 5.858, 23.706], [9.272, 4.003, 17.719], [6.998, 4.796, 19.793], [1.742, 9.864, 18.091], [4.786, 2.684, 12.709], [9.247, 7.011, 17.694], [2.075, 1.875, 18.025], [1.9, 7.507, 16.986], [4.809, 0.481, 11.228], [7.535, 10.644, 16.115], [5.016, 0.219, 13.791], [1.814, 8.23, 13.953], [7.598, 8.394, 17.402], [0.802, 7.625, 15.366], [6.69, 6.383, 13.821], [0.237, 9.157, 16.109], [8.235, 7.559, 13.611], [6.783, 7.228, 18.869], [5.584, 4.507, 13.643], [7.497, 1.541, 18.609], [5.731, 1.885, 16.059], [5.034, 3.233, 17.253], [1.31, 9.922, 11.854], [1.99, 5.728, 19.782], [3.716, 3.794, 16.14], [1.692, 9.459, 9.969], [2.056, 3.487, 13.645], [1.303, 0.771, 16.43]]}, "run_times": ["melt and quench of 2 cells with the learned potential PET-MAD, 64 runs (168 atoms): 2,137 to 4,847 s each on 4 vCPUs (AMD EPYC, Intel Xeon).", "r²SCAN relaxation, 127 runs (168 atoms): 443 to 2,405 s each on 16 vCPUs (AMD EPYC, Intel Xeon).", "HSE06 single point, 4 runs (168 atoms): 873 to 1,854 s each on 16 vCPUs (AMD EPYC, Intel Xeon)."]}